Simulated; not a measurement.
{"formula": "Ce4UO10", "space_group": "I4/m", "property": "band gap", "method": {"name": "HSE06, without phonons or spin–orbit coupling", "program": "dft", "known_error": "We have no test on such magnets, and in our tests on four magnetic dioxides of actinides HSE06 missed the measured gap by 0.3 eV on average."}, "notes": ["HSE06 with spin–orbit coupling isn't set up here for magnets.", "Spin–orbit coupling, which is left out, splits a partly filled f shell, and may change this gap markedly.", "Coordinates of k are in the reciprocal axes of the conventional cell.", "The remaining notes are on the crystal's structure and ground state.", "The ground state's moments on uranium are the spins alone, without the orbital moments that spin–orbit coupling brings. The real moments on uranium, and their order, may be quite different, or they may vanish.", "An order of f orbitals can distort a crystal far more here than it really does.", "r²SCAN+U can choose the wrong magnetic order, or give one to a crystal that really has none."], "caution": "Some of these results are doubtful; see the notes after them.", "values": {"band_gap_eV": 0.29, "gap_type": "direct", "valence_top_at": "zone-boundary point k = (0.5, 0.5, 0)", "conduction_bottom_at": "zone-boundary point k = (0.5, 0.5, 0)", "least_direct_gap_eV": 0.29, "band_gap_with_spin_orbit_eV": null, "sizes_of_the_largest_moments_within_atomic_spheres_μB": {"U": 0.89, "Ce": 0.49}}, "structure": {"cell": {"a": 8.626, "c": 5.445}, "sites": [["Ce", "8h", 0.1989, 0.4005, 0], ["U", "2a", 0, 0, 0], ["O", "4d", 0, 0.5, 0.25], ["O", "16i", 0.0983, 0.1937, 0.2423]], "relaxed_in": "r²SCAN+U (U = 1 eV on Ce and 1 eV on uranium)", "starting_structure": "a calculated one from the Alexandria database"}, "ground_state": {"method": "r²SCAN+U", "program": "dft", "energy_above_hull_meV_per_atom": 7, "band_gap_eV": 0.0, "band_gap_with_spin_orbit_eV": 0.0, "magnetic_order": "ferromagnetic"}, "notes_on_the_results": {"notes": ["Both edges belong to the majority spin.", "HSE06's state is the lower of two that were found with the d or f orbitals filled differently, by 5 meV per atom.", "The remaining notes are on the crystal's structure and ground state.", "An order of the f orbitals strains the crystal by up to 1.6% and shifts atoms by up to 0.06 Å, which is averaged out in the structure that is given.", "The ground state's Fermi level lies about 0.1 eV above a gap of about 0.8 eV, with 1 electron between them for every 15 atoms.", "The crystal comes out as a metal with its U, which suits insulators: a U favours moments, and an order of charges or orbitals that would open a gap can be missed."]}, "run_times": {"this_property": ["HSE06 single point with band energies, 3 runs (15 atoms, 75 k-points, spin-polarised): from 25 min (bands at 8 k-points) to 35 min (bands at 7 k-points) on 16 vCPUs (Intel Xeon), summing to 91 min.", "PBEsol+U single point, 2 runs (15 atoms, 18 k-points, spin-polarised): 13 to 43 s each on 4 vCPUs (Intel Xeon).", "PBEsol+U search for the lowest filling of the orbitals (15 atoms, 18 k-points, spin-polarised, light settings): 5.0 min on 4 vCPUs (Intel Xeon).", "Together these used 25 vCPU-hours."]}}